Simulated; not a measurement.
{"formula": "LaAu2ZnGe", "space_group": "I-4m2", "property": "plasma frequency and Fermi velocity", "method": {"name": "r²SCAN", "program": "The DFT code and BoltzTraP2 26.3.1", "known_error": "In our tests on 28 metals, its plasma frequencies missed the measured ones by 13% in the median and were mostly too high, most of all in the magnets Fe and FeSn, at 1.7 and 2.6 times the measured."}, "notes": ["BoltzTraP2 interpolated the bands from 180 irreducible k-points. The sums over the Fermi surface are at 300 K, without spin–orbit coupling. The plasma frequency is Drude's, unscreened. All electrons are taken to have one mean free path λ, which isn't calculated. Correlations that make electrons heavier are left out."], "values": {"plasma_frequency_eV": 4.73, "rms_fermi_velocity_1e5_m_per_s": 6.58, "resistivity_times_mean_free_path_1e-16_ohm_m2": 15.3, "lowest_plasma_frequency_eV": 3.74, "highest_plasma_frequency_eV": 5.15, "resistivity_times_mean_free_path_along_best_axis_1e-16_ohm_m2": 12.9, "resistivity_times_mean_free_path_along_worst_axis_1e-16_ohm_m2": 24.5}, "structure": {"cell": {"a": 4.42, "c": 10.748}, "sites": [["La", "2a", 0, 0, 0], ["Au", "4e", 0, 0, 0.3733], ["Zn", "2c", 0, 0.5, 0.25], ["Ge", "2d", 0, 0.5, 0.75]], "relaxed_in": "r²SCAN", "starting_structure": "a calculated one from the Open Quantum Materials Database"}, "ground_state": {"method": "r²SCAN", "program": "dft", "energy_above_hull_meV_per_atom": 57, "magnetic_order": "none"}, "notes_on_the_results": {"notes": ["The plasma frequency is 5.15 eV in the ab plane and 3.74 along c, with a root mean square of 4.73. On their own k-mesh, these sums have 0.41 states per eV and atom at the Fermi level.", "The resistivity times λ is 12.9 × 10⁻¹⁶ Ω m² in the ab plane and 24.5 along c, with a harmonic mean of 15.3."]}, "run_times": {"this_property": ["r²SCAN single point with band energies, 3 runs (5 atoms, 512 k-points): from 17 s (bands at 89 k-points) to 22 s (bands at 320 k-points) on 4 vCPUs (AMD EPYC), summing to 60 s.", "BoltzTraP2, band interpolation and Boltzmann transport, 2 runs (5 atoms, 3 bands): 6 s (89 irreducible k-points) and 7 s (180 irreducible k-points) on 4 vCPUs (Intel Xeon).", "Together these used 4.9 vCPU-minutes."]}}